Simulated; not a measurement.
{"formula": "LaCuSe2", "space_group": "P2_1/c", "property": "point defect", "of": {"defect": "Mn on Cu's site"}, "method": {"name": "DD-RSH-CAM supercell at one k-point, with the atoms held where r²SCAN left them after a search in PBEsol, and corrected for its size", "program": "VASP 6.6.1, with our DFT code for the band gap and the permittivities, and pydefect 0.10.1 for the correction", "known_error": "Only four levels of V to Ni in semiconductors were checked, which were 0.5 eV from measured ones on average and up to 1.2."}, "notes": ["Charges from +4 to 0 were calculated, in a supercell of 48 atoms whose images lie 10.2 Å apart. There, at one mean-value k-point, away from Γ, VASP relaxed 31 defect structures with PBEsol, and then, with r²SCAN, the best at each charge that the defect held. A relaxation stops, often at its first step in the second functional, once it is predicted to gain under 4 meV more in the first or 8 meV in the second, and that gain is counted. One that runs out of steps may have up to 50 meV left. The size correction (after Kumagai and Oba) uses a static permittivity of 17 to 21 by axis.", "Where Mn has a partly filled d or f shell, its levels are less sure, since its structures and spins come from semilocal functionals, and a hybrid too can misplace such a shell. Much of the conduction-band bottom lies on La, whose 4f levels r²SCAN misplaces, so the defect's levels are less sure than usual.", "Only the nearest neighbours are listed, so longer bonds may be left out.", "The remaining notes are on the crystal's structure and ground state.", "r²SCAN puts Cu's and Ag's filled d levels too high, so such a compound's gap is typically 0.6 to 1.1 eV too narrow, and can close."], "caution": "Some of these results are doubtful; see the notes after them.", "structure": {"cell": {"a": 6.853, "b": 7.596, "c": 7.24, "beta": 97.26}, "sites": [["La", "4e", 0.191, 0.0503, 0.2999], ["Cu", "4e", 0.4314, 0.6571, 0.452], ["Se", "4e", 0.0901, 0.7249, 0.4985], ["Se", "4e", 0.4088, 0.1144, 0.7229]], "relaxed_in": "r²SCAN", "starting_structure": "a measured one from the Crystallography Open Database"}, "values": {"host_band_gap_eV": 1.91, "stable_charges": [1, 0], "further_charges_may_be_stable": true, "transition_levels": [{"charges": "+1/0", "above_valence_band_eV": null, "below_conduction_band_eV": null}]}, "ground_state": {"method": "r²SCAN", "program": "our DFT code", "energy_above_hull_meV_per_atom": 0, "magnetic_order": "none"}, "notes_on_the_results": {"notes": ["VASP then ran DD-RSH-CAM on three of the defect's structures and on the perfect cell, with the atoms held. Those are the states that were stable in r²SCAN or might become so, with any other spin that lay lowest in PBEsol but that neither of the two could hold, and the hybrid hasn't tested any other charge. The valence-band top is the perfect cell's highest level, moved by r²SCAN's step from its k-point to the true top, and the gap of 1.9 eV is DD-RSH-CAM's by our DFT code. DD-RSH-CAM's share of exact exchange falls from 100% at short range to 11% at long range, which is the inverse of the crystal's electronic permittivity, and is half way between at 0.4 Å. In our tests DD-RSH-CAM gives Cu₂O its measured gap, but makes those of CuCl, CuBr and CuI 0.5 to 0.8 eV too wide.", "As the Fermi level rises through the gap, the defect's charge goes from +1 to 0. (+1/0) isn't settled: at a charge of 0, a further electron may well be held like the one before it, but this method can't show by how much. It isn't known whether the defect can turn negative.", "Counting from the valence-band top, the study from r²SCAN's energies, in HSE06's gap of 1.7 eV, has (+1/0) at 1.42 eV. That puts (+1/0) 0.31 eV below HSE06's conduction-band bottom.", "At a charge of +1, with five unpaired electrons and 98% of the atoms' spin on one Mn, it has 4 Se at 2.46 to 2.58 Å, where Cu had 4 Se at 2.46 to 2.64 Å and 1 Cu at 2.63 Å (of which 1 Cu is now 3.46 Å away and 1 Se is now 3.74 Å away), and lies 1.2 Å off the site.", "In DD-RSH-CAM some of the charge is in a band at a charge of +4, so that state is left out.", "These further numbers aren't settled. By DD-RSH-CAM's own states, at +4, +1 and 0, (+1/0) lies 0.08 eV inside the conduction band. The energy of so spread an electron depends on the cell. At its one k-point, the perfect crystal's lowest empty level lies 0.44 eV above the conduction-band bottom, and the electron gains up to 0.19 eV by exchange with itself."]}, "run_times": {"this_property": ["Our DFT code, r²SCAN DFPT permittivity and Born charges with their ground state (16 atoms, 60 k-points, further k-points of its own for the field's response): 2.5 min on 16 vCPUs (AMD EPYC).", "Our DFT code, RPA@r²SCAN dielectric matrix at one q-point with its ground state (16 atoms, 2 k-points, 1,560 empty bands, 150 eV screening cutoff): 59 s on 16 vCPUs (AMD EPYC).", "Our DFT code, DD-RSH-CAM single point (16 atoms, 40 k-points): 8.6 min on 16 vCPUs (AMD EPYC).", "Our DFT code, DD-RSH-CAM's screened stand-in single point with band energies (16 atoms, 40 k-points, bands at 1 k-point): 7.4 min on 16 vCPUs (AMD EPYC).", "Our DFT code, r²SCAN single point (16 atoms, 36 k-points): 19 s on 4 vCPUs (AMD EPYC).", "Our DFT code, HSE06 single point with band energies (16 atoms, 40 k-points, bands at 1 k-point): 4.7 min on 16 vCPUs (AMD EPYC).", "Our DFT code, r²SCAN single point with band energies (16 atoms, 60 k-points, bands at 4 k-points): 26 s on 4 vCPUs (AMD EPYC).", "Our DFT code, r²SCAN DFPT Γ-point phonons, permittivity and Born charges with their ground state (16 atoms, 60 k-points, further k-points of its own for the field's response): 4.2 min on 16 vCPUs (AMD EPYC).", "pydefect, finite-size charge corrections, 32 runs: 2 to 4 s each on 4 vCPUs, summing to 80 s.", "Its runs, timed or not, include those on the perfect crystal, and the semilocal search for the defect's structures."]}}